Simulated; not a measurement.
{"formula": "SrGaSn", "space_group": "P6_3/mmc", "property": "electric field gradients and quadrupole couplings", "method": {"name": "r²SCAN", "program": "dft", "known_error": "In our tests on 74 crystals, 83 quadrupole couplings of various elements lay typically 10% from the measured ones, and within 25% four times in five, though small ones can be far off."}, "notes": ["The gradients are for atoms at rest. Vzz is the tensor's principal value of largest size. A coupling is the size of eQVzz/h, for the isotope's tabulated quadrupole moment Q (Stone, IAEA, INDC(NDS)-0833, 2021). A site's number counts its element's sites in the structure's order.", "Spin–orbit coupling is left out, which can move the gradients at and beside Sn. In our tests it moved some heavy elements' by next to nothing, and Bi's in Bi₂Se₃ by over half."], "caution": "Some of these results are doubtful; see the notes after them.", "values": {"sites": {"Sr1": {"Vzz_1e21_V_per_m2": 1.39, "asymmetry": 0.0, "isotope": "87Sr", "quadrupole_coupling_size_MHz": 10.2, "highest_NQR_line_MHz": 1.7}, "Sr2": {"Vzz_1e21_V_per_m2": 2.36, "asymmetry": 0.0, "isotope": "87Sr", "quadrupole_coupling_size_MHz": 17.4, "highest_NQR_line_MHz": 2.9}, "Ga": {"Vzz_1e21_V_per_m2": 4.48, "asymmetry": 0.0, "Vzz_axis": "along c", "isotope": "69Ga", "quadrupole_coupling_size_MHz": 18.5, "highest_NQR_line_MHz": 9.25}, "Sn": {"Vzz_1e21_V_per_m2": -8.69, "asymmetry": 0.0}}}, "structure": {"cell": {"a": 4.56, "c": 18.935}, "sites": [["Sr", "2a", 0, 0, 0], ["Sr", "2b", 0, 0, 0.25], ["Ga", "4f", "1/3", "2/3", 0.1607], ["Sn", "4f", "1/3", "2/3", 0.6164]], "relaxed_in": "r²SCAN", "starting_structure": "a measured one from the Crystallography Open Database"}, "ground_state": {"method": "r²SCAN", "program": "dft", "energy_above_hull_meV_per_atom": 0, "magnetic_order": "none"}, "notes_on_the_results": {"notes": ["By Löwdin's projections, Ga's p orbital along the axis of Vzz holds 0.67 electrons, and the two across it 0.73 each on average. These counts move charge from anions to cations, so they compare only between sites with like neighbours, and to about 0.03 electron. In our tests an imbalance of under 0.2 electron followed the gradient poorly.", "At Sr1, Sr2 and Sn, a coarser mesh of k-points may change the gradient by up to a quarter, or by 0.04 × 10²¹ V/m² where it is small."]}, "run_times": {"this_property": ["r²SCAN single point with electric field gradients (12 atoms, 784 k-points): 11 s on 16 vCPUs (AMD EPYC).", "r²SCAN single point with electric field gradients (12 atoms, 363 k-points): 19 s on 4 vCPUs (AMD EPYC).", "r²SCAN single point (12 atoms, 363 k-points): 22 s on 4 vCPUs (AMD EPYC).", "Together these used 5.7 vCPU-minutes."]}}